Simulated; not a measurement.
{"formula": "Hf2ZrGa", "space_group": "P4/mmm", "property": "electric field gradients and quadrupole couplings", "method": {"name": "r²SCAN", "program": "dft", "known_error": "In our tests on 74 crystals, 83 quadrupole couplings of various elements lay typically 10% from the measured ones, and within 25% four times in five, though small ones can be far off."}, "notes": ["The gradients are for atoms at rest. Vzz is the tensor's principal value of largest size. A coupling is the size of eQVzz/h, for the isotope's tabulated quadrupole moment Q (Stone, IAEA, INDC(NDS)-0833, 2021).", "Spin–orbit coupling is left out, which can move the gradients at and beside Hf. In our tests it moved some heavy elements' by next to nothing, and Bi's in Bi₂Se₃ by over half."], "caution": "Some of these results are doubtful; see the notes after them.", "values": {"sites": {"Hf": {"Vzz_1e21_V_per_m2": -9.25, "asymmetry": 0.13, "isotope": "177Hf", "quadrupole_coupling_size_MHz": 753, "highest_NQR_line_MHz": 161}, "Zr": {"Vzz_1e21_V_per_m2": -2.36, "asymmetry": 0.0, "isotope": "91Zr", "quadrupole_coupling_size_MHz": 10.0, "highest_NQR_line_MHz": 3.01}, "Ga": {"Vzz_1e21_V_per_m2": 0.54, "asymmetry": 0.0, "Vzz_axis": "along c", "isotope": "69Ga", "quadrupole_coupling_size_MHz": 2.23, "highest_NQR_line_MHz": 1.12}}}, "structure": {"cell": {"a": 4.307, "c": 4.318}, "sites": [["Hf", "2e", 0, 0.5, 0.5], ["Zr", "1a", 0, 0, 0], ["Ga", "1c", 0.5, 0.5, 0]], "relaxed_in": "r²SCAN", "starting_structure": "a calculated one from the Alexandria database"}, "ground_state": {"method": "r²SCAN", "program": "dft", "energy_above_hull_meV_per_atom": 93, "magnetic_order": "none"}, "notes_on_the_results": {"notes": ["By Löwdin's projections, Ga's p orbital along the axis of Vzz holds 0.88 electrons, and the two across it 0.88 each on average. These counts move charge from anions to cations, so they compare only between sites with like neighbours, and to about 0.03 electron. In our tests an imbalance of under 0.2 electron followed the gradient poorly.", "At Hf and Zr, a coarser mesh of k-points may change the gradient by up to a quarter, or by 0.04 × 10²¹ V/m² where it is small."]}, "run_times": {"this_property": ["r²SCAN single point with electric field gradients (4 atoms, 12,168 k-points): 21 s on 16 vCPUs (AMD EPYC).", "r²SCAN single point with electric field gradients (4 atoms, 4,950 k-points): 32 s on 4 vCPUs (AMD EPYC).", "r²SCAN single point (4 atoms, 2,560 k-points): 26 s on 4 vCPUs (AMD EPYC).", "Together these used 9.5 vCPU-minutes."]}}